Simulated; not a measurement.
{"material": "amorphous SiO₂/largely crystalline HfO₂ with an oxide layer of 50% Bi and 50% Ge", "family": "dipole layers between amorphous silica and largely crystalline hafnia", "design": {"dopant": "Ge", "codopant": "Bi", "share": 50}, "added_cations_1e14_per_cm2": {"Bi": 3.63, "Ge": 3.63}, "method": "Learned potentials made this structure. NEP89 quenched the two films, and PET-MAD relaxed them, and then, with every mass set to 25 u, melted the middle of the stack at 5000 K, held it at 3200 K for 4.5 ps, cooled it to 1400 K in 9 ps and then to 100 K, and relaxed it. r²SCAN at 500 eV (PAW, Γ point, dipole correction) then relaxed it for up to 12 steps, towards 0.12 eV/Å. Atoms tagged 0 stayed where the potentials put them, and those tagged 2 moved as one body. The undoped stacks' and crystalline oxides' values were calculated beforehand in the DFT code, with the same PAW files. A threshold shift is the vacuum step of a blank, which is the same stack with a layer of HfO₂, less this stack's.", "check_against_measurements": "This method missed its check: for six elements, differences between mean shifts were 0.32 V off, where 0.25 was allowed and predicting no change gives 0.44. That supports a large change's direction, and not its size. The other quantities are unchecked. No measured shift was compared for Bi. No measured shift was compared for Ge.", "limits": "There is no silicon channel, gate metal or fixed charge, and the layer was put at the interface by hand. The potentials have no explicit long-range electrostatics. PET-MAD's energies favour large dipoles more than r²SCAN's do, so it probably exaggerates differences between layers. The slab's free faces can set its gap. The melt's height is fixed by an assumed volume for each oxide, which the added thickness mostly repeats.", "note": "This is one small glass. Its step scatters from glass to glass by 0.6 to 1.2 V, depending on the layer, so only the mean of many is a prediction. A state's shares are as the DFT code divides it among the atoms, and another division would give other shares.", "zero_of_the_shifts": "The blank only adds HfO₂ to HfO₂, which should shift nothing, yet its vacuum step lies 0.26 ± 0.05 V from that of the stack with no layer, for an unknown cause. So the zero of these shifts is unsure by about that much, and those from the blank were mostly more negative than the measured ones.", "threshold_shift_of_all_cells_V": {"mean": -0.493, "standard_error": 0.067, "cells": 128, "mean_from_the_stack_with_no_layer": -0.228}, "r2SCAN": {"vacuum_step_hafnia_less_silica_eV": -0.443, "slab_gap_eV": 3.35, "highest_filled_state_shares": {"Si": 0.0, "O": 0.96, "Hf": 0.04, "Bi": 0.0, "Ge": 0.0}, "lowest_empty_state_shares": {"Si": 0.02, "O": 0.42, "Hf": 0.02, "Bi": 0.53, "Ge": 0.02}, "threshold_shift_V": -1.409, "largest_force_left_eV_per_angstrom": 0.062, "dopants": {"Bi": {"effective_coordination_number": 3.68, "oxygen_bond_angstrom": 2.19, "share_of_its_oxygens_on_Si": 0.35, "share_of_its_oxygens_on_Hf": 0.59}, "Ge": {"effective_coordination_number": 3.96, "oxygen_bond_angstrom": 1.76, "share_of_its_oxygens_on_Si": 0.07, "share_of_its_oxygens_on_Hf": 0.73}}, "Si_O_Si_bridges": 45, "oxygens_on_one_Si": 6, "O_O_bonds": 0}, "structure_from_the_learned_potentials": {"cell_angstrom": [10.5, 10.5, 29.0], "elements": "Si Si Si O O O O O Si O O O O O O O O O Si O Si O O O Si O O O O O Si O Si O O Si Si O Si Si Si O O O Si O O O Si O O Si O Si Si O O O O O O O O Si O O O Si Si O Si Si Hf O O Hf Hf O Hf O O O O O O Hf O Hf O Hf Hf O O Hf Hf O O O O Hf O O Hf O O O O Hf Hf Hf O Hf O O O O O Hf O O O O O Hf O Hf Hf O Hf O O O Hf O Hf O O O O O Hf O O O O O Bi O Ge O O O Ge O O Bi Ge O O O Ge O O Bi O Bi", "tags": "1010001100100101101101001010101101011000111101100110110100011001010110001221222122211212222212121222111211211122111121211121212211112222212111211111111111111111111111", "positions_angstrom": [[5.546, 7.939, 11.272], [5.356, 6.507, 5.686], [5.528, 1.656, 9.024], [4.18, 5.397, 5.525], [1.628, 4.806, 5.453], [1.114, 8.47, 7.62], [4.685, 2.513, 10.089], [7.946, 3.735, 11.775], [8.049, 5.33, 5.898], [6.78, 2.412, 8.35], [6.721, 9.011, 11.598], [6.089, 2.103, 5.834], [2.906, 4.525, 7.749], [1.751, 5.67, 9.92], [0.042, 10.028, 5.821], [10.195, 10.37, 12.272], [4.182, 8.506, 11.969], [6.75, 5.894, 5.092], [3.047, 5.585, 8.938], [9.289, 1.887, 13.93], [1.043, 8.726, 6.028], [5.422, 7.907, 9.661], [2.514, 9.02, 5.468], [9.442, 9.755, 8.154], [0.271, 2.029, 9.219], [4.476, 9.098, 7.372], [9.423, 5.565, 16.05], [7.927, 3.803, 6.406], [3.91, 5.8, 13.722], [8.487, 1.21, 6.603], [9.042, 3.862, 10.642], [0.991, 1.113, 10.316], [0.017, 8.71, 8.778], [0.001, 4.246, 11.377], [3.513, 2.834, 5.812], [0.944, 10.318, 11.241], [6.427, 0.106, 11.462], [0.571, 7.324, 5.367], [4.574, 1.642, 6.185], [4.758, 7.742, 8.206], [4.208, 3.799, 10.891], [9.313, 2.452, 9.796], [6.237, 0.465, 9.889], [2.639, 9.004, 16.691], [0.358, 5.767, 5.806], [1.191, 3.338, 9.201], [0.734, 9.088, 10.195], [5.62, 6.753, 7.268], [9.351, 6.058, 8.332], [0.899, 5.609, 14.226], [8.871, 4.983, 9.452], [4.083, 9.208, 5.791], [4.27, 5.096, 9.907], [1.36, 4.21, 10.537], [9.804, 0.37, 7.025], [9.667, 7.401, 9.136], [4.896, 7.964, 5.067], [0.142, 5.61, 7.427], [4.504, 1.344, 7.79], [7.653, 0.795, 12.306], [2.65, 3.702, 11.404], [0.369, 1.413, 7.73], [4.37, 0.25, 5.367], [5.333, 5.425, 13.019], [9.456, 5.36, 5.071], [2.346, 10.298, 12.029], [3.315, 7.041, 8.372], [3.804, 9.982, 12.638], [9.036, 0.434, 13.242], [8.207, 6.273, 7.218], [3.06, 4.377, 6.126], [7.349, 2.369, 6.814], [4.794, 5.808, 15.942], [9.908, 5.252, 23.877], [6.412, 8.059, 23.932], [8.111, 0.419, 19.544], [1.162, 9.21, 23.502], [9.91, 0.002, 23.878], [8.159, 3.959, 23.506], [2.863, 9.354, 19.723], [1.16, 7.74, 22.111], [1.158, 5.216, 21.919], [2.909, 5.252, 23.873], [5.026, 8.864, 18.655], [1.342, 6.557, 18.177], [2.91, 1.376, 22.403], [5.139, 4.032, 12.184], [8.162, 9.209, 23.506], [6.407, 2.809, 23.933], [6.409, 1.373, 22.408], [1.16, 3.96, 23.501], [8.158, 2.488, 22.12], [7.831, 8.964, 19.316], [2.911, 6.626, 22.403], [8.581, 4.323, 19.95], [4.668, 10.465, 21.92], [5.908, 3.842, 19.347], [2.911, 8.062, 23.928], [4.665, 5.216, 21.921], [4.66, 3.96, 23.503], [2.908, 6.408, 16.143], [2.942, 6.586, 20.249], [1.276, 0.248, 19.722], [8.161, 7.739, 22.117], [7.434, 3.585, 16.407], [6.228, 6.59, 20.239], [8.159, 5.213, 21.923], [3.047, 7.781, 18.485], [6.633, 7.653, 18.532], [2.944, 2.983, 17.854], [4.663, 7.74, 22.115], [9.908, 1.374, 22.406], [6.324, 1.004, 20.346], [9.872, 6.205, 20.378], [1.411, 1.581, 18.112], [7.508, 8.789, 16.544], [8.159, 10.464, 21.923], [6.224, 2.586, 17.814], [6.409, 5.25, 23.88], [10.403, 3.85, 19.443], [8.1, 5.6, 18.545], [4.958, 7.809, 15.414], [1.158, 10.465, 21.919], [1.019, 5.771, 16.187], [9.913, 8.062, 23.929], [4.582, 0.136, 19.661], [4.664, 9.21, 23.504], [1.158, 2.489, 22.112], [1.082, 5.401, 19.81], [2.902, 4.155, 19.403], [2.14, 8.185, 14.063], [0.681, 9.364, 18.374], [6.411, 6.624, 22.407], [4.661, 2.49, 22.114], [9.909, 6.625, 22.405], [6.41, 0.0, 23.882], [2.911, 0.002, 23.872], [6.204, 5.16, 14.339], [2.908, 2.812, 23.927], [9.091, 0.407, 17.389], [4.674, 5.256, 19.826], [2.946, 1.282, 20.311], [9.91, 2.812, 23.93], [9.943, 0.957, 20.267], [6.731, 6.402, 16.643], [8.666, 9.861, 14.387], [7.347, 2.845, 13.824], [4.995, 0.489, 12.139], [7.968, 5.167, 16.855], [4.612, 6.414, 18.122], [6.654, 0.529, 17.948], [4.594, 3.855, 16.85], [0.828, 9.405, 16.65], [3.903, 10.072, 14.242], [6.838, 1.254, 15.461], [8.594, 7.806, 15.006], [3.461, 8.598, 15.134], [0.006, 7.988, 15.984], [1.572, 3.898, 16.663], [0.77, 0.336, 15.673], [7.57, 0.056, 16.474], [5.896, 6.536, 11.974], [8.044, 2.592, 18.947], [10.37, 1.999, 16.625], [4.39, 1.566, 18.177], [2.058, 6.525, 12.865]]}, "structure_after_r2SCAN": {"cell_angstrom": [10.5, 10.5, 29.0], "elements": "Si Si Si O O O O O Si O O O O O O O O O Si O Si O O O Si O O O O O Si O Si O O Si Si O Si Si Si O O O Si O O O Si O O Si O Si Si O O O O O O O O Si O O O Si Si O Si Si Hf O O Hf Hf O Hf O O O O O O Hf O Hf O Hf Hf O O Hf Hf O O O O Hf O O Hf O O O O Hf Hf Hf O Hf O O O O O Hf O O O O O Hf O Hf Hf O Hf O O O Hf O Hf O O O O O Hf O O O O O Bi O Ge O O O Ge O O Bi Ge O O O Ge O O Bi O Bi", "tags": "1010001100100101101101001010101101011000111101100110110100011001010110001221222122211212222212121222111211211122111121211121212211112222212111211111111111111111111111", "positions_angstrom": [[5.564, 7.954, 11.255], [5.356, 6.507, 5.686], [5.535, 1.637, 9.015], [4.18, 5.397, 5.525], [1.628, 4.806, 5.453], [1.114, 8.47, 7.62], [4.679, 2.472, 10.083], [7.878, 3.761, 11.711], [8.049, 5.33, 5.898], [6.78, 2.412, 8.35], [6.774, 8.99, 11.562], [6.089, 2.103, 5.834], [2.906, 4.525, 7.749], [1.734, 5.664, 9.907], [0.042, 10.028, 5.821], [10.302, 10.377, 12.327], [4.227, 8.558, 11.962], [6.75, 5.894, 5.092], [3.037, 5.585, 8.936], [9.241, 1.924, 13.888], [1.043, 8.726, 6.028], [5.423, 7.918, 9.648], [2.514, 9.02, 5.468], [9.442, 9.755, 8.154], [0.222, 2.058, 9.197], [4.476, 9.098, 7.372], [9.288, 5.594, 15.856], [7.927, 3.803, 6.406], [3.843, 5.811, 13.608], [8.487, 1.21, 6.603], [8.997, 3.862, 10.612], [0.921, 1.17, 10.319], [0.017, 8.71, 8.778], [-0.034, 4.218, 11.342], [3.513, 2.834, 5.812], [0.982, 10.363, 11.219], [6.506, 0.089, 11.405], [0.571, 7.324, 5.367], [4.574, 1.642, 6.185], [4.758, 7.742, 8.206], [4.17, 3.761, 10.856], [9.254, 2.47, 9.734], [6.237, 0.417, 9.833], [2.462, 9.095, 16.534], [0.358, 5.767, 5.806], [1.132, 3.368, 9.145], [0.739, 9.126, 10.181], [5.62, 6.753, 7.268], [9.351, 6.058, 8.332], [0.78, 5.733, 14.035], [8.852, 4.996, 9.434], [4.083, 9.208, 5.791], [4.253, 5.075, 9.896], [1.322, 4.196, 10.502], [9.804, 0.37, 7.025], [9.678, 7.398, 9.142], [4.896, 7.964, 5.067], [0.142, 5.61, 7.427], [4.504, 1.344, 7.79], [7.771, 0.794, 12.139], [2.61, 3.656, 11.343], [0.369, 1.413, 7.73], [4.37, 0.25, 5.367], [5.276, 5.416, 12.94], [9.456, 5.36, 5.071], [2.454, 10.403, 11.858], [3.315, 7.041, 8.372], [3.854, 10.058, 12.576], [9.062, 0.468, 13.184], [8.207, 6.273, 7.218], [3.06, 4.377, 6.126], [7.349, 2.369, 6.814], [4.663, 5.866, 15.798], [9.764, 5.355, 23.653], [6.267, 8.162, 23.708], [7.978, 0.496, 19.333], [1.018, 9.313, 23.277], [9.766, 0.105, 23.654], [8.015, 4.063, 23.282], [2.692, 9.439, 19.473], [1.016, 7.843, 21.887], [1.014, 5.319, 21.695], [2.765, 5.356, 23.648], [4.878, 8.933, 18.456], [1.196, 6.652, 17.969], [2.766, 1.48, 22.178], [5.086, 4.004, 12.151], [8.018, 9.312, 23.281], [6.263, 2.913, 23.709], [6.265, 1.476, 22.184], [1.015, 4.063, 23.276], [8.013, 2.592, 21.895], [7.669, 9.049, 19.116], [2.767, 6.729, 22.178], [8.475, 4.388, 19.766], [4.524, 10.569, 21.696], [5.765, 3.903, 19.226], [2.767, 8.166, 23.704], [4.521, 5.32, 21.697], [4.516, 4.063, 23.279], [2.776, 6.504, 15.964], [2.811, 6.68, 20.031], [1.116, 0.333, 19.504], [8.017, 7.842, 21.892], [7.321, 3.564, 16.234], [6.089, 6.679, 20.022], [8.015, 5.316, 21.698], [2.932, 7.846, 18.276], [6.498, 7.739, 18.315], [2.806, 3.044, 17.67], [4.518, 7.844, 21.89], [9.764, 1.477, 22.181], [6.171, 1.108, 20.096], [9.731, 6.273, 20.151], [1.285, 1.644, 17.883], [7.383, 8.827, 16.378], [8.015, 10.567, 21.699], [6.078, 2.649, 17.708], [6.265, 5.353, 23.656], [10.285, 3.933, 19.192], [7.944, 5.607, 18.34], [4.835, 7.891, 15.306], [1.014, 10.568, 21.694], [0.897, 5.844, 16.008], [9.769, 8.165, 23.704], [4.422, 0.2, 19.47], [4.52, 9.313, 23.279], [1.014, 2.592, 21.887], [0.947, 5.485, 19.591], [2.764, 4.247, 19.188], [2.079, 8.304, 13.876], [0.425, 9.488, 18.177], [6.267, 6.727, 22.182], [4.516, 2.594, 21.889], [9.765, 6.728, 22.18], [6.266, 0.103, 23.657], [2.767, 0.106, 23.647], [6.137, 5.164, 14.26], [2.764, 2.915, 23.702], [8.942, 0.505, 17.145], [4.539, 5.338, 19.627], [2.797, 1.37, 20.087], [9.766, 2.915, 23.706], [9.797, 1.059, 20.051], [6.619, 6.438, 16.444], [8.58, 9.893, 14.284], [7.255, 2.847, 13.78], [5.113, 0.506, 12.135], [7.829, 5.176, 16.654], [4.495, 6.478, 17.914], [6.532, 0.61, 17.703], [4.485, 3.93, 16.7], [0.643, 9.483, 16.463], [3.827, 10.188, 14.176], [6.659, 1.183, 15.135], [8.453, 7.821, 14.847], [3.347, 8.699, 15.017], [-0.128, 8.033, 15.796], [1.459, 3.979, 16.458], [0.616, 0.392, 15.452], [7.438, 0.1, 16.238], [5.866, 6.524, 11.913], [7.915, 2.663, 18.762], [10.242, 2.082, 16.395], [4.255, 1.63, 17.983], [2.019, 6.613, 12.729]]}, "run_times": ["melt and quench of 2 cells with the learned potential PET-MAD, 64 runs (166 atoms): 2,166 to 7,622 s each on 4 vCPUs (AMD EPYC, Intel Xeon).", "r²SCAN relaxation, 128 runs (166 atoms): 136 to 1,329 s each on 16 vCPUs (AMD EPYC, Intel Xeon).", "HSE06 single point, 4 runs (166 atoms): 404 to 640 s each on 16 vCPUs (AMD EPYC, Intel Xeon)."]}